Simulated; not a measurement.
{"formula": "C7H10FO7PS", "space_group": "P-1", "property": "orbital make-up of the electronic states", "method": {"name": "r²SCAN+rVV10, with Löwdin's projections of the states", "program": "our DFT code", "known_error": "In our tests on 61 crystals, our DFT code and VASP agreed within 0.05 eV on a centre and 1 point on a share nine times in ten, but another choice of orbitals often changes a share by 10 to 60% of itself, and typically moves a centre by 0.1 eV, or by 0.3 for an early metal's d and 0.7 for a metal's p."}, "notes": ["Our DFT code projects the states on free atoms' orbitals, made orthogonal by Löwdin's method, and our own script averages over energy, so counts and shares are approximate.", "A shell's centre is the mean energy of the middle 80% of its filled states, over all its element's atoms, and its marks are the means around their 10% and 90% points. Its count includes its share of the bonds, so a formally empty shell has one too.", "What a shell has below the lowest energy that is counted, as in the 2s bands of N, O and F, is left out, so its count can be short.", "Energies are from the valence-band top, and states are counted down to −12 eV. A shell may have gaps between its marks, so its centre is a mean and needn't be a level. Weight in a distant band can pull a mark far out, and the centre too.", "The shares of the highest filled and the lowest empty state are means over any states that are degenerate with them. Those within 0.3 eV can differ, since a flatter band nearby can outweigh that state.", "The rest of the states lies in shells that aren't named, such as most elements' outer s, or in no orbital, as between the atoms.", "The remaining notes are on the crystal's structure and ground state.", "In a crystal of molecules, the gap in r²SCAN+rVV10 was typically 35 to 45% narrower than by G₀W₀ in our tests."], "structure": {"cell": {"a": 7.805, "b": 8.429, "c": 8.848, "alpha": 96.19, "beta": 105.75, "gamma": 110.44}, "sites": [["C", "2i", 0.0021, 0.3665, 0.1571], ["C", "2i", 0.0564, 0.5332, 0.2503], ["C", "2i", 0.081, 0.3988, 0.7437], ["C", "2i", 0.1437, 0.2845, 0.1493], ["C", "2i", 0.1944, 0.7305, 0.9256], ["C", "2i", 0.2761, 0.496, 0.8265], ["C", "2i", 0.3282, 0.6613, 0.9132], ["H", "2i", 0.0368, 0.27, 0.673], ["H", "2i", 0.1086, 0.212, 0.027], ["H", "2i", 0.2173, 1.0057, 0.7394], ["H", "2i", 0.2442, 0.8604, 0.9979], ["H", "2i", 0.261, 0.3576, 0.479], ["H", "2i", 0.2931, 0.379, 0.1864], ["H", "2i", 0.2967, 0.9727, 0.3249], ["H", "2i", 0.3255, 0.9288, 0.617], ["H", "2i", 0.3845, 0.4453, 0.8205], ["H", "2i", 0.4358, 0.1274, 0.7224], ["P", "2i", 0.1308, 0.1317, 0.2763], ["O", "2i", 0.065, 0.0149, 0.7732], ["O", "2i", 0.1813, 0.2304, 0.4532], ["O", "2i", 0.2892, 0.0635, 0.2628], ["O", "2i", 0.3035, 0.8314, 0.4374], ["O", "2i", 0.3491, 0.5721, 0.5004], ["O", "2i", 0.3502, 0.006, 0.7203], ["O", "2i", 0.421, 0.6794, 0.2699], ["S", "2i", 0.2993, 0.6598, 0.3727], ["F", "2i", 0.4826, 0.2403, 0.0111]], "relaxed_in": "r²SCAN+rVV10", "starting_structure": "a measured one from the Crystallography Open Database"}, "values": {"filled_shells": {"C 2p": {"electrons_per_atom": 2.8, "centre_eV": -4.36, "lower_mark_eV": -8.9, "upper_mark_eV": -0.4}, "H 1s": {"electrons_per_atom": 0.5, "centre_eV": -6.43, "lower_mark_eV": -9.6, "upper_mark_eV": -3.0}, "P 3p": {"electrons_per_atom": 1.3, "centre_eV": -6.06, "lower_mark_eV": -8.8, "upper_mark_eV": -3.0}, "O 2p": {"electrons_per_atom": 4.9, "centre_eV": -3.92, "lower_mark_eV": -8.5, "upper_mark_eV": -1.4}, "S 3p": {"electrons_per_atom": 1.5, "centre_eV": -6.77, "lower_mark_eV": -9.9, "upper_mark_eV": -4.1}, "F 2p": {"electrons_per_atom": 5.3, "centre_eV": -5.25, "lower_mark_eV": -8.5, "upper_mark_eV": -2.4}}, "shares_within_0.3_eV_of_the_valence_band_top_percent": {"C 2p": 78, "O 2p": 11, "F 2p": 8, "H 1s": 1, "the rest": 1}, "shares_within_0.3_eV_of_the_conduction_band_bottom_percent": {"C 2p": 83, "O 2p": 3, "S 3p": 2, "H 1s": 2, "F 2p": 1, "P 3p": 1, "the rest": 7}, "shares_of_the_highest_filled_state_percent": {"C 2p": 76, "O 2p": 15, "F 2p": 6, "H 1s": 1, "P 3p": 1, "the rest": 2}, "shares_of_the_lowest_empty_state_percent": {"C 2p": 80, "O 2p": 4, "S 3p": 3, "F 2p": 2, "H 1s": 2, "P 3p": 1, "the rest": 8}}, "ground_state": {"method": "r²SCAN+rVV10", "program": "our DFT code", "energy_above_hull_meV_per_atom": 188, "magnetic_order": "none"}, "notes_on_the_results": {"notes": ["The remaining notes are on the crystal's structure and ground state.", "Its volume ends 7% smaller than in the measured structure from which it began. The calculation leaves out thermal and zero-point expansion."]}, "run_times": {"this_property": ["Our DFT code, r²SCAN+rVV10 single point with density of states (54 atoms, 48 k-points, 448-point k-mesh for the density of states): 2.2 min on 16 vCPUs (AMD EPYC)."]}}